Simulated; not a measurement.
{"formula": "KAsF6", "space_group": "R-3m", "property": "point defect", "of": {"defect": "As vacancy"}, "method": {"name": "r²SCAN supercell at one k-point, searched from several starting structures in PBEsol, corrected for its size, and set against HSE06's band edges", "program": "VASP 6.6.1, with our DFT code for the band edges and the permittivity, and pydefect 0.10.1 for the correction"}, "notes": ["Charges from +1 to −5 were calculated, in a supercell of 64 atoms whose images lie 9.8 Å apart. There, at one mean-value k-point, away from Γ, VASP relaxed 28 defect structures with PBEsol, and then, with r²SCAN, the best at each charge that the defect held. A relaxation stops, often at its first step in the second functional, once it is predicted to gain under 4 meV more in the first or 8 meV in the second, and that gain is counted. One that runs out of steps may have up to 50 meV left. The size correction (after Kumagai and Oba) uses a static permittivity of 4.6 to 5.3 by axis.", "Each charge's spin was chosen at a k-point that splits degenerate levels, and in PBEsol unless another came close there, so a higher one may be the true one. Only the nearest neighbours are listed, so longer bonds may be left out.", "The remaining notes are on the crystal's structure and ground state.", "A measured crystal that otherwise matches it is reported with a distortion to a lower symmetry, which the calculated one lacks.", "The gap of a halide in r²SCAN is typically 25 to 35% too narrow, by our tests."], "caution": "Some of these results are doubtful; see the notes after them.", "structure": {"cell": {"a": 7.376, "c": 7.153}, "sites": [["K", "3a", 0, 0, 0], ["As", "3b", 0, 0, 0.5], ["F", "18h", 0.1104, 0.8896, 0.6424]], "relaxed_in": "r²SCAN", "starting_structure": "a calculated one from the Materials Project"}, "values": {"stable_charges": null, "transition_levels": null, "formation_energy_with_fermi_level_at_valence_band_top_eV": null, "formation_energy_with_fermi_level_in_mid_gap_eV": null}, "ground_state": {"method": "r²SCAN", "program": "our DFT code", "energy_above_hull_meV_per_atom": 0, "magnetic_order": "none"}, "notes_on_the_results": {"notes": ["The band edges are HSE06's, by our DFT code, 8.0 eV apart. Aligned by the mean electrostatic potential, HSE06's valence-band top lies 1.17 eV below r²SCAN's, and its conduction-band bottom 0.51 eV above r²SCAN's, whose gap is 6.28 eV with the supercell's settings. Unless it is said below, a deep level stays put while those edges move, so its depth changes by that edge's shift.", "The defect's levels aren't settled, since at a charge of +1, 0, −2 and −3 a run didn't finish or didn't settle, and at a charge of −1, −4 and −5 the whole cell rearranged.", "The study goes on without counting those runs of the defect, so none of the numbers below is settled. That leaves no calculated state at a charge of 0, −3, −4 and −5, though one there may be stable. It may lie far lower, so any formation energy below may be far too high, and any charge beyond those that were calculated is a guess. As the Fermi level rises through the gap, the defect's charge goes from +1 to −2. (+1/−2) isn't settled: at a charge of 0, a state that holds its electron may be missing. Whatever that state's energy, the charges +1 and −1 cross 4.63 eV above the valence-band top and 3.33 eV below the conduction-band bottom, so the donor level is at least that deep. The charge of −2 may not be stable at all, since the state at a charge of 0 may lie lower.", "At a charge of −2, with three unpaired electrons and 99% of the atoms' spin on six F, one K atom nearby moves 1.3 Å towards the site, and then has 6 F at 2.54 to 2.79 Å, while one other K atom moves 1.3 Å towards the site. At a charge of +1, one F atom nearby moves 1.6 Å, and then has 1 F at 1.42 Å, while 2 other F atoms move 0.8 to 1.0 Å, and 6 atoms have between them formed 3 F–F bonds of 1.42 Å.", "Formation energy, not settled: 7.21 eV with the Fermi level in mid-gap (3.23 eV at the valence-band top and −0.69 eV at the conduction-band bottom), under the conditions of growth that favour the defect most, with a chemical potential, counted from the element at 0 K, of −9.83 eV for As, in equilibrium with F₂ gas at 1000 K and 1 bar and solid KF from the Materials Project. Under the conditions that favour it least, it costs 9.17 eV more. Where the energy is below zero, the defect would form until it had moved the Fermi level.", "At a charge of +1, 0, −1, −2, −3, −4 and −5 at least one starting structure didn't settle, or rearranged the whole cell, and is left out. At a charge of −3 or above, the vacancy's holes can bond the anions around it in many ways. So further starting structures brought those anions together, or moved one towards the empty site. The most promising new structures, if any, were also relaxed in r²SCAN, and count where it finds them clearly lower. A still lower one isn't ruled out. Not every starting structure settled in the search for a distortion that traps an electron at a charge of +1, so a lower state at a charge of 0 may have been missed.", "These further numbers aren't settled. States at a charge of −1, −4 and −5 aren't counted, since the whole cell rearranged. If they are counted, then by r²SCAN's own states, at +1, −1, −2, −4 and −5, (+1/−1) lies 3.55 eV above the valence-band top, (−1/−2) lies 3.06 eV below the conduction-band bottom, (−2/−4) lies 2.20 eV below the conduction-band bottom and the uncounted state at a charge of −5 misses being stable by 4.94 eV. The formation energy in mid-gap is then 6.36 eV, under the conditions of growth that favour the defect most. At a charge of 0 the search for a trapped electron found one that is bound by 6.48 eV, but its level reached the gap's other edge, where this method can't follow it. The distortion that traps the electron costs 1.10 eV, so that its light would peak at 0.39 eV. With a calculated band mass of 0.87 free-electron masses, a hydrogen-like model would bind the electron at a charge of 0 by roughly 0.47 eV, though it doesn't hold for so tight an orbit.", "Another form of this crystal is 2 meV per atom lower, so this one may be unstable to a distortion that this supercell can't hold."], "on_the_method": {"known_error": "This sort of defect wasn't checked systematically, but donors' levels deeper than 0.1 eV were 0.4 eV from measured ones on average, and anion vacancies' 0.6 eV; formation energies were 0.5 eV off for Schottky and Frenkel pairs, nearly all in halides, and a like calculation of neutral oxygen vacancies was 0.8 eV off."}}, "run_times": {"this_property": ["Our DFT code, r²SCAN single point (8 atoms, 100 k-points): 7 s on 4 vCPUs (AMD EPYC).", "Our DFT code, HSE06 single point (8 atoms, 54 k-points): 8 s on 16 vCPUs (AMD EPYC).", "Our DFT code, r²SCAN single point with band energies (8 atoms, 160 k-points, bands at 4 k-points): 10 s on 4 vCPUs (AMD EPYC).", "Our DFT code, r²SCAN DFPT Γ-point phonons, permittivity and Born charges with their ground state (8 atoms, 100 k-points, further k-points of its own for the field's response): 16 s on 16 vCPUs (AMD EPYC).", "pydefect, finite-size charge corrections, 26 runs: 2 to 3 s each on 4 vCPUs, summing to 64 s.", "Its runs, timed or not, include those on the perfect crystal, and any on an element, but not those behind its hull of competing phases."]}}